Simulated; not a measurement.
{"formula": "Zr2CrB6", "space_group": "P6/mmm", "property": "magnetic moments under pressure", "method": {"name": "r²SCAN, from cells of slightly less and more volume with the shape and atoms relaxed, at 0 K", "program": "dft", "known_error": "In our tests of r²SCAN on three strongly magnetic metals, the net moment's fall with pressure was within 12% of the measured one in two of them, but three times too small in YFe₂, and in 29 crystals whose d ln m/d ln V was 1 or more, another meta-GGA found no magnetic order in half, and typically differed by a factor of two in the rest."}, "notes": ["The remaining notes are on the crystal's structure and ground state.", "r²SCAN puts the magnetic metals Cr, Fe and Co too low in energy beside many of their compounds, so one that has been made can seem unstable, most of all where that element is among its competing phases.", "r²SCAN can give a metal moments that are too large, or that the real one lacks, and can choose the wrong order."], "values": {"log_moment_slope_with_log_volume": 1.4, "hydrostatic_bulk_modulus_GPa": 229}, "structure": {"cell": {"a": 5.383, "c": 3.444}, "sites": [["Zr", "2c", "1/3", "2/3", 0], ["Cr", "1a", 0, 0, 0], ["B", "6k", 0.3276, 0, 0.5]], "relaxed_in": "r²SCAN", "starting_structure": "a guess, made by putting other elements into a known structure and scaling its cell"}, "ground_state": {"method": "r²SCAN", "program": "dft", "energy_above_hull_meV_per_atom": 81, "magnetic_order": "ferromagnetic"}, "notes_on_the_results": {"notes": ["With 2% less and more volume (steps of 0.02 in ln V), and the shape and atoms relaxed, in the same magnetic order, the pressure changes by +4.76 and −4.39 GPa, which is a bulk modulus of 229 GPa. Each 1% of volume changes a by 0.30% and c by 0.40%.", "The integral of the spin density's size, which is 0.34 μB per atom, changes by −2.79% when squeezed and by +2.82% when stretched, so d ln m/d ln V is 1.40. The net moment changes by −0.031 and +0.031 μB per formula unit."]}, "run_times": {"this_property": ["r²SCAN relaxation in a fixed cell, 5 runs (9 atoms, 1,134 k-points, spin-polarised): from 6 s (3 steps) to 12 s (2 steps) on 16 vCPUs, summing to 45 s."]}}